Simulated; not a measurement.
{"formula": "YCuO2", "space_group": "P6_3/mmc", "property": "lattice thermal conductivity", "of": {"temperature_K": 600}, "method": {"name": "the phonons' Boltzmann equation with three-phonon, four-phonon and isotope scattering, and wave-like tunnelling between branches, on forces from r²SCAN", "program": "The DFT code, phono3py 4.13 and FourPhonon 1.3, with our own scripts for the force constants", "known_error": "In our test of r²SCAN near 300 K on 7 crystals with such strongly damped phonons, it was typically a factor of 1.4 from the measured value, and mostly too low."}, "notes": ["The crystal is taken as perfectly ordered, and any mixing of its elements on one kind of site, as in a solid solution, would usually lower the conductivity, and greatly if their masses differ widely.", "The conductivity is a mean over directions, for the perfect lattice as it is at 0 K, whether or not that survives to this temperature.", "The force constants were fitted to the forces in 78 randomly displaced supercells, with Born charges found by perturbation theory with r²SCAN.", "The strongest bonds set the cubic forces' share, which says little of a loosely held atom.", "The carriers' medians are weighted by the heat that each mode carries, and that of the free path needn't be the product of the other two. These medians follow whichever modes still carry the heat, so more scattering can raise them.", "Branches are counted from the lowest at each wavevector.", "The phonons' mesh has 1,445 wavevectors, and a listed mode's share of the heat is that of all its equivalent wavevectors together. The modes nearest Γ also stand for the longer waves that the mesh misses, so their shares, and those of the lowest frequencies, depend on the mesh. The four-phonon rates are sampled at random, so the lifetime and share of a mode that is scattered mostly that way can be far off.", "Tunnelling between branches is in the conductivity, and is left out of the shares of the heat and of the medians. Tunnelling isn't calculated again for any figure in grains, with one isotope or without four-phonon scattering.", "The grains' walls are taken to scatter every phonon.", "Wavevectors q are in the reciprocal axes of the conventional cell.", "The remaining notes are on the crystal's structure and ground state.", "r²SCAN binds monovalent Cu in oxides too weakly against divalent Cu and the metal, by about 0.1 eV for each Cu atom in our test against measurement. So it makes Cu₂O unstable against CuO and Cu, though the real one is stable.", "r²SCAN puts Cu's and Ag's filled d levels too high, so such a compound's gap is typically 0.8 to 1.5 eV too narrow, and can close."], "caution": "Some of these results are doubtful; see the notes after them.", "structure": {"cell": {"a": 3.533, "c": 11.329}, "sites": [["Y", "2a", 0, 0, 0], ["Cu", "2c", "1/3", "2/3", 0.25], ["O", "4f", "1/3", "2/3", 0.0904]], "relaxed_in": "r²SCAN", "starting_structure": "a calculated one from the Materials Project"}, "values": {"conductivity_W_per_m_K": 9.4, "conductivity_by_axis_W_per_m_K": {"a": 8.4, "b": 8.4, "c": 11}, "isotopically_pure_conductivity_W_per_m_K": 9.4, "conductivity_in_100_nm_grains_W_per_m_K": 5.6, "lattice_thermal_diffusivity_mm2_per_s": 3.7, "isochoric_heat_capacity_MJ_per_m3_K": 2.55, "heat_carriers": {"median_free_path_nm": 76, "median_speed_km_per_s": 3.3, "median_lifetime_ps": 18, "percent_of_heat_capacity_that_carries_half_the_heat": 0.83}, "frequency_below_which_heat_is_carried_cm-1": {"50%": 55, "90%": 157}, "percent_of_heat_by_frequency_cm-1": {"0 to 25": 10, "25 to 50": 34, "50 to 75": 26, "75 to 100": 13, "100 to 125": 4, "125 to 150": 3, "150 to 175": 3, "175 to 200": 2, "200 to 225": 1, "over 225": 4}, "percent_of_heat_by_branch": {"1": 24, "2": 23, "3": 13, "4": 12, "5": 13, "6": 2, "7 to 24": 14}, "modes_that_carry_the_most_heat": [{"branch": 2, "at": "q = (1/17, 0, 1/5)", "equivalent_wavevectors": 12, "frequency_cm-1": 32, "speed_km_per_s": 3.6, "lifetime_ps": 65, "percent_of_heat": 4.0}, {"branch": 3, "at": "q = (1/17, 0, 0)", "equivalent_wavevectors": 6, "frequency_cm-1": 38, "speed_km_per_s": 5.7, "lifetime_ps": 44, "percent_of_heat": 3.9}, {"branch": 2, "at": "q = (1/17, 1/17, 1/5)", "equivalent_wavevectors": 12, "frequency_cm-1": 40, "speed_km_per_s": 4.3, "lifetime_ps": 53, "percent_of_heat": 3.9}, {"branch": 4, "at": "q = (1/17, 0, 1/5)", "equivalent_wavevectors": 12, "frequency_cm-1": 52, "speed_km_per_s": 6.2, "lifetime_ps": 21, "percent_of_heat": 3.8}, {"branch": 1, "at": "q = (1/17, 0, 1/5)", "equivalent_wavevectors": 12, "frequency_cm-1": 25, "speed_km_per_s": 3.2, "lifetime_ps": 68, "percent_of_heat": 3.4}, {"branch": 1, "at": "q = (2/17, 1/17, 1/5)", "equivalent_wavevectors": 24, "frequency_cm-1": 45, "speed_km_per_s": 4.0, "lifetime_ps": 26, "percent_of_heat": 3.0}, {"branch": 2, "at": "q = (1/17, 0, 0)", "equivalent_wavevectors": 6, "frequency_cm-1": 22, "speed_km_per_s": 3.4, "lifetime_ps": 93, "percent_of_heat": 2.9}, {"branch": 1, "at": "q = (2/17, 0, 1/5)", "equivalent_wavevectors": 12, "frequency_cm-1": 42, "speed_km_per_s": 4.4, "lifetime_ps": 37, "percent_of_heat": 2.7}], "heat_capacity_weighted_anharmonic_linewidth_percent_of_frequency": 4.1, "cubic_forces_at_classical_thermal_displacements_percent_of_harmonic": 27, "four_phonon_percent_of_heat_carrying_phonons_scattering": 24, "tunnelling_percent_of_conductivity": 2}, "ground_state": {"method": "r²SCAN", "program": "dft", "energy_above_hull_meV_per_atom": 20, "magnetic_order": "none"}, "notes_on_the_results": {"notes": ["The conductivity would be 35% higher without four-phonon scattering, and unchanged in the relaxation-time approximation.", "Our own correction for the longest sound waves, which phono3py's mesh samples poorly, gives 10% of the conductivity.", "At 600 K its phonons are strongly damped. Heat then also shifts their frequencies, which is left out, and can change the value by a third or more.", "A separate calculation of its harmonic spectrum, by frozen waves, found no imaginary mode at its own wavevectors."]}, "run_times": {"this_property": ["Drawing of randomly displaced supercells: 1 s on 4 vCPUs (AMD EPYC).", "r²SCAN single point, 80 runs: from 6 s (24 atoms, 4 k-points) to 23 s (40 atoms, 2×2×2 k-mesh) on 4 vCPUs (AMD EPYC), summing to 16 min.", "r²SCAN single point, 2 runs (40 atoms, 12 k-points): 9 to 11 s each on 16 vCPUs (AMD EPYC).", "r²SCAN DFPT permittivity and Born charges with their ground state (8 atoms, 98 k-points, 98-point k-mesh for the density and further k-points of its own for the field's response): 11 s on 4 vCPUs (AMD EPYC).", "phono3py and FourPhonon, phonon Boltzmann transport with three-phonon scattering and randomly sampled four-phonon processes, after a fit of force constants to given forces (8 atoms, 1,445 three-phonon q-points): 3.9 min on 16 vCPUs (AMD EPYC).", "Together these used 2.2 vCPU-hours."]}}